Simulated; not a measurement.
{"formula": "AgHg2AlS4", "space_group": "I-42m", "property": "vacancy", "of": {"defect": "Hg vacancy", "charge": 0}, "method": {"name": "r²SCAN supercell, relaxed in a fixed cell", "program": "dft", "known_error": "In 25 pure metals the vacancy's energy was 0.3 eV from the measured one on average and up to 1.1 eV off, and five vacancies other than O's in compounds with a gap were 0.2 to 1.1 eV too low; no alloy or metallic compound was checked, and of magnetic compounds only two oxides, whose O vacancies were 0.3 and 0.9 eV too high."}, "notes": ["Only the neutral defect was calculated, though in a crystal with a gap a charged one may cost less.", "The values leave out spin–orbit coupling.", "The remaining notes are on the crystal's structure and ground state.", "r²SCAN puts Cu's and Ag's filled d levels too high, so such a compound's gap is typically 0.6 to 1.1 eV too narrow, and can close."], "structure": {"cell": {"a": 5.837, "c": 11.056}, "sites": [["Ag", "2a", 0, 0, 0], ["Hg", "4d", 0, 0.5, 0.25], ["Al", "2b", 0, 0, 0.5], ["S", "8i", 0.2283, 0.2283, 0.3865]], "relaxed_in": "r²SCAN", "starting_structure": "a calculated one, made by putting other elements into a structure from the Materials Project or the Crystallography Open Database and relaxing it with the learned potential PET-OMat"}, "values": {"formation_energy_with_its_atom_put_in_its_element_eV": null, "element_as": null, "change_of_net_moment_muB": null}, "ground_state": {"method": "r²SCAN", "program": "dft", "energy_above_hull_meV_per_atom": 22, "magnetic_order": "none"}, "notes_on_the_results": {"notes": ["Its energy isn't settled. Of the 39 atoms over 5.0 Å away, it moves 3 by more than the 0.5 Å that is allowed. The largest such move is Hg's 1.10 Å, so the supercell may be too small for it, or the crystal unstable. In a supercell of 64 atoms that repeats every 11.7 Å, the calculation gave 2.25 eV for the vacancy, against solid Hg (space group R-3m). A lone vacancy's energy in this crystal may be very different, so nothing here counts as a value. A learned potential (PET-OMat) gave DFT its first guess. Two further starting structures for DFT had a new bond between two of the vacancy's anions. One of those gave the lowest form."]}, "run_times": {"this_property": ["The learned potential PET-OMat, relaxations of a supercell with a vacancy (63 atoms, 1 defect position): 33 s on 16 vCPUs (Intel Xeon).", "r²SCAN relaxation in a fixed cell, 5 runs (9 k-points): from 36 s (63 atoms, 5 steps) to 2.9 min (63 atoms, 9 steps) on 16 vCPUs (Intel Xeon), summing to 9.0 min.", "r²SCAN single point, 9 runs (63 atoms): from 40 s to 2.8 min (both of those: 9 k-points, spin-polarised) on 16 vCPUs, summing to 12 min.", "r²SCAN single point (8 atoms, 72 k-points): 10 s on 4 vCPUs (Intel Xeon Platinum 8375C).", "Together these used 5.8 vCPU-hours.", "Its runs, timed or not, include those on the perfect crystal, but not any shared ones behind its element's energy."]}}